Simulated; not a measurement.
{"formula": "LiAlSi2O6·H2O", "space_group": "P1", "property": "electric field gradients and quadrupole couplings", "method": {"name": "r²SCAN", "program": "dft", "known_error": "In our tests on 74 crystals, 83 quadrupole couplings of various elements lay typically 10% from the measured ones, and within 25% four times in five, though small ones can be far off."}, "notes": ["The gradients are for atoms at rest. Vzz is the tensor's principal value of largest size. A coupling is the size of eQVzz/h, for the isotope's tabulated quadrupole moment Q (Stone, IAEA, INDC(NDS)-0833, 2021). A site's number counts its element's sites in the structure's order.", "Our tests had no ²H. Where water or a CH₃, NH₃ or NH₄ group turns, a measured coupling is an average, and can be far smaller.", "The remaining notes are on the crystal's structure and ground state.", "The gap in r²SCAN is typically 20 to 30% too narrow, by our tests."], "caution": "Some of these results are doubtful; see the notes after them.", "values": {"sites": {"Li1": {"Vzz_1e21_V_per_m2": 0.051, "asymmetry": 0.91, "isotope": "7Li", "quadrupole_coupling_size_MHz": 0.049, "highest_NQR_line_MHz": 0.028}, "Li2": {"Vzz_1e21_V_per_m2": -0.053, "asymmetry": 0.7, "isotope": "7Li", "quadrupole_coupling_size_MHz": 0.052, "highest_NQR_line_MHz": 0.028}, "Al1": {"Vzz_1e21_V_per_m2": -0.86, "asymmetry": 0.33, "Vzz_axis": "at 15° to its shortest bond (to O)", "isotope": "27Al", "quadrupole_coupling_size_MHz": 3.06, "highest_NQR_line_MHz": 0.9}, "Al2": {"Vzz_1e21_V_per_m2": -0.94, "asymmetry": 0.36, "Vzz_axis": "towards a neighbouring O", "isotope": "27Al", "quadrupole_coupling_size_MHz": 3.33, "highest_NQR_line_MHz": 0.975}, "H1": {"Vzz_1e21_V_per_m2": 3.54, "asymmetry": 0.13, "isotope": "2H", "quadrupole_coupling_size_MHz": 0.245, "highest_NQR_line_MHz": 0.191}, "H2": {"Vzz_1e21_V_per_m2": 4.15, "asymmetry": 0.1, "isotope": "2H", "quadrupole_coupling_size_MHz": 0.287, "highest_NQR_line_MHz": 0.222}, "H3": {"Vzz_1e21_V_per_m2": 3.53, "asymmetry": 0.13, "isotope": "2H", "quadrupole_coupling_size_MHz": 0.244, "highest_NQR_line_MHz": 0.191}, "H4": {"Vzz_1e21_V_per_m2": 4.19, "asymmetry": 0.1, "isotope": "2H", "quadrupole_coupling_size_MHz": 0.29, "highest_NQR_line_MHz": 0.225}, "Si1": {"Vzz_1e21_V_per_m2": -1.93, "asymmetry": 0.22}, "Si2": {"Vzz_1e21_V_per_m2": 1.01, "asymmetry": 0.17}, "Si3": {"Vzz_1e21_V_per_m2": -1.99, "asymmetry": 0.1}, "Si4": {"Vzz_1e21_V_per_m2": 0.68, "asymmetry": 0.15}, "O1": {"Vzz_1e21_V_per_m2": 6.6, "asymmetry": 0.17, "isotope": "17O", "quadrupole_coupling_size_MHz": 4.08, "highest_NQR_line_MHz": 1.22}, "O2": {"Vzz_1e21_V_per_m2": 8.4, "asymmetry": 0.33, "isotope": "17O", "quadrupole_coupling_size_MHz": 5.2, "highest_NQR_line_MHz": 1.53}, "O3": {"Vzz_1e21_V_per_m2": 5.67, "asymmetry": 0.59, "isotope": "17O", "quadrupole_coupling_size_MHz": 3.51, "highest_NQR_line_MHz": 0.994}, "O4": {"Vzz_1e21_V_per_m2": 6.09, "asymmetry": 0.62, "isotope": "17O", "quadrupole_coupling_size_MHz": 3.77, "highest_NQR_line_MHz": 1.06}, "O5": {"Vzz_1e21_V_per_m2": 6.23, "asymmetry": 0.51, "isotope": "17O", "quadrupole_coupling_size_MHz": 3.85, "highest_NQR_line_MHz": 1.1}, "O6": {"Vzz_1e21_V_per_m2": -14.2, "asymmetry": 0.81, "isotope": "17O", "quadrupole_coupling_size_MHz": 8.77, "highest_NQR_line_MHz": 2.4}, "O7": {"Vzz_1e21_V_per_m2": 6.64, "asymmetry": 0.06, "isotope": "17O", "quadrupole_coupling_size_MHz": 4.11, "highest_NQR_line_MHz": 1.23}, "O8": {"Vzz_1e21_V_per_m2": 8.99, "asymmetry": 0.19, "isotope": "17O", "quadrupole_coupling_size_MHz": 5.56, "highest_NQR_line_MHz": 1.66}, "O9": {"Vzz_1e21_V_per_m2": 8.48, "asymmetry": 0.37, "isotope": "17O", "quadrupole_coupling_size_MHz": 5.25, "highest_NQR_line_MHz": 1.54}, "O10": {"Vzz_1e21_V_per_m2": 6.15, "asymmetry": 0.57, "isotope": "17O", "quadrupole_coupling_size_MHz": 3.81, "highest_NQR_line_MHz": 1.08}, "O11": {"Vzz_1e21_V_per_m2": 5.85, "asymmetry": 0.57, "isotope": "17O", "quadrupole_coupling_size_MHz": 3.62, "highest_NQR_line_MHz": 1.03}, "O12": {"Vzz_1e21_V_per_m2": 5.88, "asymmetry": 0.56, "isotope": "17O", "quadrupole_coupling_size_MHz": 3.64, "highest_NQR_line_MHz": 1.04}, "O13": {"Vzz_1e21_V_per_m2": -14.2, "asymmetry": 0.81, "isotope": "17O", "quadrupole_coupling_size_MHz": 8.78, "highest_NQR_line_MHz": 2.39}, "O14": {"Vzz_1e21_V_per_m2": 8.87, "asymmetry": 0.11, "isotope": "17O", "quadrupole_coupling_size_MHz": 5.49, "highest_NQR_line_MHz": 1.64}}}, "structure": {"cell": {"a": 4.932, "b": 7.627, "c": 8.593, "alpha": 114.5, "beta": 90.02, "gamma": 90.13}, "sites": [["Li", "1a", 0, 0, 0], ["Li", "1a", 0.4977, 0.7185, 0.386], ["Al", "1a", 0.0086, 0.9348, 0.3195], ["Al", "1a", 0.496, 0.9648, 0.7994], ["H", "1a", 0.2962, 0.3791, 0.217], ["H", "1a", 0.4366, 0.3867, 0.379], ["H", "1a", 0.7936, 0.3356, 0.1704], ["H", "1a", 0.9391, 0.33, 0.0103], ["Si", "1a", 0.4286, 0.3851, 0.8073], ["Si", "1a", 0.5089, 0.8082, 0.0793], ["Si", "1a", 0.9305, 0.3687, 0.5957], ["Si", "1a", 0.9962, 0.7742, 0.5921], ["O", "1a", 0.0319, 0.1793, 0.4408], ["O", "1a", 0.1127, 0.4141, 0.7668], ["O", "1a", 0.3173, 0.8252, 0.6113], ["O", "1a", 0.3307, 0.8384, 0.2468], ["O", "1a", 0.3727, 0.9137, 0.9687], ["O", "1a", 0.457, 0.43, 0.2885], ["O", "1a", 0.4536, 0.2076, 0.858], ["O", "1a", 0.5337, 0.5772, 0.9658], ["O", "1a", 0.612, 0.3544, 0.64], ["O", "1a", 0.8112, 0.8936, 0.1378], ["O", "1a", 0.8403, 0.9011, 0.7698], ["O", "1a", 0.869, 0.8131, 0.4351], ["O", "1a", 0.9568, 0.2873, 0.1012], ["O", "1a", 0.9549, 0.5461, 0.54]], "relaxed_in": "r²SCAN", "starting_structure": "a measured one from the Crystallography Open Database"}, "ground_state": {"method": "r²SCAN", "program": "dft", "energy_above_hull_meV_per_atom": 2, "magnetic_order": "none"}, "notes_on_the_results": {"notes": ["By Löwdin's projections, Al1's p orbital along the axis of Vzz holds 0.39 electrons, and the two across it 0.38 each on average; Al2's p orbital along the axis of Vzz holds 0.39 electrons, and the two across it 0.38 each on average. These counts move charge from anions to cations, so they compare only between sites with like neighbours, and to about 0.03 electron. In our tests an imbalance of under 0.2 electron followed the gradient poorly.", "Where the asymmetry is near 1, Vzz's sign and axis say little.", "The remaining notes are on the crystal's structure and ground state.", "Learned potentials relaxed some other structures of this formula and put them higher, and DFT didn't calculate them, so one may still be lower."]}, "run_times": {"this_property": ["r²SCAN single point with electric field gradients (26 atoms, 144 k-points): 17 s on 16 vCPUs (AMD EPYC).", "r²SCAN single point (26 atoms, 144 k-points): 26 s on 16 vCPUs (AMD EPYC).", "Together these used 11 vCPU-minutes."]}}